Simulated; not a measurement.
{"formula": "GaAlO3", "space_group": "Pna2_1", "property": "point defect", "of": {"defect": "Cl on O's site", "site": ["O", "4a", 0.0301, 0.3359, 0.0597]}, "method": {"name": "r²SCAN supercell at one k-point, searched from several starting structures in PBEsol, relaxed in VASP, given its energies by single points in our DFT code, corrected for its size, and set against HSE06's band edges", "program": "VASP 6.6.1 for the supercells' structures, with our DFT code for their energies, our DFT code for the band edges and the permittivity, and pydefect 0.10.1 for the correction", "known_error": "Twenty donors' levels were 0.15 eV from measured ones on average, but the seven deeper than 0.1 eV were 0.4 off and the worst 1.4; formation energies were 0.5 eV off for Schottky and Frenkel pairs, nearly all in halides, and a like calculation of neutral oxygen vacancies was 0.8 eV off. All those tests but the oxygen vacancies' had VASP's energies for the supercells, and not our DFT code's. The cells weren't relaxed again in our DFT code, which would usually change the energies only slightly."}, "notes": ["The remaining notes are on the crystal's structure and ground state.", "The gap in r²SCAN is typically 20 to 30% too narrow, by our tests."], "caution": "Some of these results are doubtful; see the notes after them.", "structure": {"cell": {"a": 4.94, "b": 8.513, "c": 9.063}, "sites": [["Ga", "4a", 0.1811, 0.1495, 0], ["Ga", "4a", 0.1848, 0.8421, 0.1862], ["Al", "4a", 0.1787, 0.4659, 0.2016], ["Al", "4a", 0.1888, 0.1576, 0.4093], ["O", "4a", 0.0175, 0.6793, 0.0592], ["O", "4a", 0.0301, 0.3359, 0.0597], ["O", "4a", 0.0372, 0.0126, 0.5605], ["O", "4a", 0.1491, 0.8308, 0.8223], ["O", "4a", 0.1511, 0.5073, 0.7909], ["O", "4a", 0.1685, 0.155, 0.7954]], "relaxed_in": "r²SCAN", "starting_structure": "a calculated one from the Materials Project"}, "values": {"host_band_gap_eV": 5.28, "stable_charges": [1, 0], "further_charges_may_be_stable": true, "transition_levels": [{"charges": "+1/0", "above_valence_band_eV": null, "below_conduction_band_eV": null}], "formation_energy_with_fermi_level_at_valence_band_top_eV": {"+1": -0.94, "0": null, "-1": 9.93}, "formation_energy_with_fermi_level_in_mid_gap_eV": 1.7, "growth_for_these_energies": {"favours_the_defect": "most", "chemical_potentials_from_elements_at_0_K_eV": {"Cl": -1.74, "O": -3.36}, "in_equilibrium_with": ["the phases into which the crystal would decompose, in its place", "solid Ga₂O₃ from the Materials Project", "solid GaO from our own calculations", "solid GaOCl from the Materials Project"]}, "unpaired_electrons": {"+1": 0, "0": 1}}, "ground_state": {"method": "r²SCAN", "program": "our DFT code", "energy_above_hull_meV_per_atom": 30, "magnetic_order": "none"}, "notes_on_the_results": {"notes": ["Charges from +1 to −1 were calculated, in a supercell of 80 atoms whose images lie 9.8 Å apart. There, at one mean-value k-point, away from Γ, VASP relaxed 13 defect structures with PBEsol, and then, with r²SCAN, the best at each charge that the defect held. A relaxation stops, often at its first step in the second functional, once it is predicted to gain under 4 meV more in the first or 8 meV in the second, and that gain is counted. One that runs out of steps may have up to 50 meV left. The size correction (after Kumagai and Oba) uses a static permittivity of 13.6 to 15.5 by axis. Of three sites it is on the one that is lowest at a charge of +1, by 0.03 and 0.65 eV in PBEsol. Its other charges were started only there, and on another site its levels may differ. Of the six sites that O has, only three were calculated.", "Aligned by the mean electrostatic potential, HSE06's valence-band top lies 0.87 eV below r²SCAN's, and its conduction-band bottom 0.26 eV above r²SCAN's, whose gap is 4.15 eV with the supercell's settings. Unless it is said below, a deep level stays put while those edges move, so its depth changes by that edge's shift.", "The formation energies and levels are from single points in our DFT code with r²SCAN, at the same k-point, on the structures that VASP relaxed: the perfect cell's and the defect's at charges of +1 and −1, and also as the trapped electron distorts it. The elements' energies are our DFT code's too, as the chemical potentials are. The structures, the spins and the orbitals that decide which states count are VASP's. So are r²SCAN's own gap and band edges above.", "It isn't known whether the defect can turn negative.", "At a charge of +1, it has 1 Ga at 2.10 Å and 1 Al at 2.21 Å, where O had 2 Ga at 1.82 Å and 1 Al at 1.85 Å (of which 1 Ga is now 2.82 Å away), and one Ga atom has moved 1.2 Å away from the defect's site. At a charge of 0 the defect has the localised electron. 31% of its orbital is on one Ga, with 31% in all on three O and 9% on another Ga nearby. The first Ga's 3 bonds to O, of 1.82 Å, lengthen by 0.09 Å, and its bond to Cl, of 2.10 Å, lengthens by 0.11 Å. The Ga moves 0.28 Å relative to those neighbours.", "At a charge of −1 it or the atoms near it can rearrange, but the best such structure that was found misses being stable by 0.36 eV where it comes nearest: it has 1 Al at 2.20 Å, 1 Ga at 2.37 Å and 1 O at 2.66 Å, where O had 2 Ga at 1.82 Å and 1 Al at 1.85 Å (of which 1 Ga is now 2.90 Å away), and one Ga atom has moved 1.2 Å away from the defect's site.", "These energies put the crystal 30 meV per atom above its competing phases of other formulas, which is within the functional's error, so it is taken as level with them, which narrows the chemical potentials' range or fixes them.", "At a charge of −1 the extra electrons spread widely from each of the search's usual starting structures that settled in PBEsol, whose conduction band lies too low. So four distorted starting structures were relaxed again at a k-point where that band lies 0.74 eV higher. The lowest structure that kept those electrons localised was relaxed in r²SCAN at the usual k-point, and kept them there too.", "These further numbers aren't settled. The distortion that traps the electron costs 1.86 eV, so that its light would peak at 3.37 eV.", "At a charge of 0 the electron is loosely trapped. In our tests such ones came out up to 1.1 eV deeper than in HSE06, so that charge's energy and levels aren't settled.", "These numbers aren't settled, and are only for information. With the Fermi level at the valence-band top, the formation energy came out at 4.29 eV at a charge of 0. A localised carrier's energy is from an orbital of the distorted cell without it, and moves with its band edge from r²SCAN to HSE06. Counted from the valence-band top, the runs put the level (+1/0) at 5.23 eV.", "Cl₂ and O₂ are taken as no richer than at 1000 K and 1 bar, and all else is at 0 K. With the Fermi level less than 0.94 eV above the valence-band top its energy is below zero, so it would form until it had pushed the Fermi level back. The supercell's shape and volume were held, and the strain around this Cl reaches its images, so the formation energies may be too high or too low.", "Only the nearest neighbours are listed, so longer bonds may be left out. HSE06 often makes so wide a gap too narrow, by a few tenths of an eV or, in the widest, by over 2 eV, so levels may lie further from one edge or both than is given, and one just inside the true gap may be missed. The edges' error also passes into the formation energies of charged states, and of those with a shallow or localised carrier.", "Another form of this crystal is 3 meV per atom lower, so this one may be unstable to a distortion that this supercell can't hold."]}, "run_times": {"this_property": ["Our DFT code, r²SCAN single point (40 atoms, 24 k-points): 20 s on 4 vCPUs (AMD EPYC).", "Our DFT code, HSE06 single point with band energies (40 atoms, 16 k-points, bands at 1 k-point): 2.2 min on 16 vCPUs (AMD EPYC).", "Our DFT code, r²SCAN single point with band energies (40 atoms, 54 k-points, bands at 4 k-points): 14 s on 16 vCPUs (AMD EPYC).", "Our DFT code, r²SCAN DFPT Γ-point phonons, permittivity and Born charges with their ground state (40 atoms, 24 k-points, further k-points of its own for the field's response): 2.5 min on 16 vCPUs (AMD EPYC).", "pydefect, finite-size charge corrections, 17 runs: 2 to 3 s each on 4 vCPUs, summing to 42 s.", "Our DFT code, r²SCAN single point, 4 runs (80 atoms, 1 k-point): from 38 s to 46 s (both of those: charged cell) on 4 vCPUs (Intel Xeon), summing to 2.9 min.", "Our DFT code, r²SCAN single point with band energies (40 atoms, 54 k-points, bands at 12 k-points): 61 s on 4 vCPUs (Intel Xeon).", "Its runs, timed or not, include those on the perfect crystal, and any on an element, but not those behind its hull of competing phases."]}}